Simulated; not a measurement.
{"formula": "In2GaF5", "space_group": "I4mm", "property": "orbital make-up of the electronic states", "method": {"name": "r²SCAN+rVV10, with Löwdin's projections of the states", "program": "our DFT code", "known_error": "In our tests on 61 crystals, our DFT code and VASP agreed within 0.05 eV on a centre and 1 point on a share nine times in ten, but another choice of orbitals often changes a share by 10 to 60% of itself, and typically moves a centre by 0.1 eV, or by 0.3 for an early metal's d and 0.7 for a metal's p."}, "notes": ["Our DFT code projects the states on free atoms' orbitals, made orthogonal by Löwdin's method, and our own script averages over energy, so counts and shares are approximate.", "A shell's centre is the mean energy of the middle 80% of its filled states, over all its element's atoms, and its marks are the means around their 10% and 90% points. Its count includes its share of the bonds, so a formally empty shell has one too.", "What a shell has below the lowest energy that is counted, as in the 2s bands of N, O and F, is left out, so its count can be short.", "Energies are from the valence-band top, and states are counted down to −12 eV, or −17 for In 5s and Ga 4s. A shell may have gaps between its marks, so its centre is a mean and needn't be a level. Weight in a distant band can pull a mark far out, and the centre too.", "The shares of the highest filled and the lowest empty state are means over any states that are degenerate with them. Those within 0.3 eV can differ, since a flatter band nearby can outweigh that state.", "The rest of the states lies in shells that aren't named, such as most elements' outer s, or in no orbital, as between the atoms.", "These states are calculated without spin–orbit coupling, which would split In 5p.", "The remaining notes are on the crystal's structure and ground state.", "The gap of a halide in r²SCAN+rVV10 is typically 25 to 35% too narrow, by our tests."], "caution": "The crystal's structure or ground state is in some doubt; see the notes after the results.", "structure": {"cell": {"a": 5.852, "c": 8.836}, "sites": [["In", "4b", 0, 0.5, 0], ["Ga", "2a", 0, 0, 0.2232], ["F", "2a", 0, 0, 0.4259], ["F", "8c", 0.2166, 0.2166, 0.1638]], "relaxed_in": "r²SCAN+rVV10", "starting_structure": "a calculated one from the Alexandria database"}, "values": {"filled_shells": {"In 5s": {"electrons_per_atom": 1.7, "centre_eV": -1.44, "lower_mark_eV": -5.7, "upper_mark_eV": -0.3}, "In 5p": {"electrons_per_atom": 0.5, "centre_eV": -3.51, "lower_mark_eV": -5.9, "upper_mark_eV": -0.4}, "Ga 4s": {"electrons_per_atom": 0.4, "centre_eV": -7.72, "lower_mark_eV": -7.8, "upper_mark_eV": -6.7}, "Ga 4p": {"electrons_per_atom": 0.7, "centre_eV": -5.66, "lower_mark_eV": -6.1, "upper_mark_eV": -2.3}, "F 2p": {"electrons_per_atom": 5.5, "centre_eV": -4.73, "lower_mark_eV": -6.4, "upper_mark_eV": -3.7}}, "shares_within_0.3_eV_of_the_valence_band_top_percent": {"In 5s": 73, "F 2p": 18, "In 5p": 8, "Ga 4p": 1, "the rest": 1}, "shares_within_0.3_eV_of_the_conduction_band_bottom_percent": {"In 5p": 74, "F 2p": 10, "Ga 4s": 4, "In 5s": 1, "Ga 4p": 1, "the rest": 10}, "shares_of_the_highest_filled_state_percent": {"In 5s": 78, "F 2p": 16, "In 5p": 5}, "shares_of_the_lowest_empty_state_percent": {"In 5p": 76, "F 2p": 10, "Ga 4s": 4, "the rest": 10}}, "ground_state": {"method": "r²SCAN+rVV10", "program": "our DFT code", "energy_above_hull_meV_per_atom": 122, "magnetic_order": "none"}, "notes_on_the_results": {"notes": ["The remaining notes are on the crystal's structure and ground state.", "Another structure of this formula, one from Alexandria in space group C2/c, lies 86 meV per atom below the crystal."]}, "run_times": {"this_property": ["Our DFT code, r²SCAN+rVV10 single point with density of states (8 atoms, 6×6×6 k-mesh, 13×13×13 k-mesh for the density of states): 16 s on 16 vCPUs (AMD EPYC)."]}}